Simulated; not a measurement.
{"formula": "Ba2InGaO5", "space_group": "Imma", "property": "Seebeck coefficient against doping and temperature", "of": {"carriers": "holes"}, "method": {"name": "Boltzmann equation at a constant relaxation time, on r²SCAN's bands with spin–orbit coupling", "program": "The DFT code and BoltzTraP2 26.3.1"}, "notes": ["BoltzTraP2 interpolated the bands from 143 k-points that symmetry leaves distinct, and misses further points near the edges by about 1 meV.", "Each mass is that of one parabolic band with as many holes and the same conductivity or Seebeck coefficient.", "While one sign of carrier conducts, the coefficient depends on how the relaxation time changes with energy, and not on its length. The second set of values has scattering in proportion to the density of states, which in doped crystals missed measurements by more, nearly always falling short, and sometimes had the wrong sign.", "The highest power factor is sought among the dopings of 10¹⁷ to 10²¹ per cm³ that give the coefficient the carriers' own sign, and leave the Fermi level within 0.5 eV of the gap.", "Doping only moves the Fermi level in the static crystal's bands, which is crude at 10²¹ per cm³. Phonon drag and polarons are left out, and whether the crystal can be so doped or so heated isn't calculated.", "The remaining notes are on the crystal's structure and ground state.", "The gap of an oxide of Zn, Cd, In or tetravalent Sn in r²SCAN is often half the real one."], "caution": "Some of these results are doubtful; see the notes after them.", "values": {"net_doping_per_cm3": [1e+18, 1e+19, 1e+20, 1e+21], "seebeck_coefficient_microvolt_per_K": {"300 K": [534, 336, 140, 20], "600 K": [594, 396, 198, 40], "900 K": [630, 432, 234, 61]}, "seebeck_coefficient_with_scattering_by_density_of_states_microvolt_per_K": {"300 K": [526, 328, 133, 2], "600 K": [582, 383, 184, 8], "900 K": [610, 412, 212, 19]}, "seebeck_coefficient_by_axis_microvolt_per_K": {"a": {"300 K": [536, 338, 143, 24], "600 K": [599, 401, 204, 47], "900 K": [638, 439, 242, 68]}, "b": {"300 K": [692, 494, 283, 106], "600 K": [835, 644, 438, 234], "900 K": [989, 798, 592, 345]}, "c": {"300 K": [530, 332, 136, 8], "600 K": [586, 387, 189, 21], "900 K": [617, 419, 220, 43]}}, "conductivity_over_relaxation_time_1e18_per_ohm_m_s": {"300 K": [0.038, 0.38, 3.7, 27], "600 K": [0.036, 0.36, 3.5, 26], "900 K": [0.033, 0.33, 3.3, 24]}, "conductivity_over_relaxation_time_by_axis_1e18_per_ohm_m_s": {"a": {"300 K": [0.069, 0.69, 6.8, 57], "600 K": [0.067, 0.67, 6.6, 55], "900 K": [0.064, 0.64, 6.3, 51]}, "b": {"300 K": [1.1e-06, 1.2e-05, 0.00019, 0.036], "600 K": [5.1e-06, 5.3e-05, 0.00068, 0.057], "900 K": [2e-05, 0.00021, 0.0025, 0.11]}, "c": {"300 K": [0.046, 0.46, 4.4, 23], "600 K": [0.041, 0.41, 4.0, 22], "900 K": [0.036, 0.36, 3.5, 21]}}, "fermi_level_below_the_valence_band_top_eV": {"300 K": [-0.11, -0.05, 0.03, 0.31], "600 K": [-0.26, -0.13, 0.0, 0.3], "900 K": [-0.42, -0.24, -0.04, 0.28]}, "conductivity_mass_in_electron_masses": {"300 K": [0.74, 0.74, 0.75, 1.0], "600 K": [0.78, 0.78, 0.8, 1.1], "900 K": [0.84, 0.85, 0.87, 1.2]}, "seebeck_mass_in_electron_masses": {"300 K": [1.4, 1.4, 1.2, 0.65], "600 K": [1.1, 1.1, 1.0, 0.66], "900 K": [0.96, 0.96, 0.92, 0.7]}, "highest_power_factor_over_relaxation_time_1e10_W_per_m_K2_s": {"300 K": 7.6, "600 K": 14, "900 K": 20}, "doping_at_that_power_factor_per_cm3": {"300 K": 7e+19, "600 K": 1e+20, "900 K": 2e+20}, "seebeck_coefficient_at_that_power_factor_microvolt_per_K": {"300 K": 169, "600 K": 173, "900 K": 176}, "gap_of_these_bands_eV": 2.11}, "structure": {"cell": {"a": 5.939, "b": 15.535, "c": 6.136}, "sites": [["Ba", "8h", 0, 0.1191, 0.5057], ["In", "4a", 0, 0, 0], ["Ga", "4e", 0, 0.25, 0.0651], ["O", "4c", 0.25, 0.25, 0.25], ["O", "8g", 0.25, 0.0113, 0.25], ["O", "8h", 0, 0.1459, 0.9296]], "relaxed_in": "r²SCAN", "starting_structure": "a calculated one from the Materials Project"}, "ground_state": {"method": "r²SCAN", "program": "dft", "energy_above_hull_meV_per_atom": 0, "magnetic_order": "none"}, "notes_on_the_results": {"notes": ["The bands have a gap of 2.11 eV, against a gap of 2.11 eV without spin–orbit coupling.", "Within 0.3 eV of their top, the valence bands have maxima at the zone-boundary point k = (0, 1, 0) (one valley). Here k is in the reciprocal axes of the conventional cell. Valleys with a barrier of under 15 meV between them count as one.", "The values without an axis are for grains of all orientations side by side. It can conduct under 5% as well along b as it does at best, so the coefficient there is of little use.", "The remaining notes are on the crystal's structure and ground state.", "The crystal's relaxation began in space group Ima2 with 18 atoms in the primitive cell, and ended within 0.03 Å of the higher symmetry of space group Imma."], "on_the_method": {"known_error": "In our only tests with gaps over 1 eV in r²SCAN, on three oxides and TiCoSb, whose gaps reach 2.2 eV, it fell short of all 14 measured coefficients, typically by a third."}}, "run_times": {"this_property": ["r²SCAN+SOC single point with band energies, 3 runs (18 atoms, 32 k-points): from 44 s (bands at 31 k-points) to 76 s (bands at 72 k-points) on 16 vCPUs (AMD EPYC), summing to 3.1 min.", "BoltzTraP2, band interpolation and Boltzmann transport (18 atoms, 10 bands, 143 irreducible k-points): 4 s on 4 vCPUs (AMD EPYC).", "BoltzTraP2, band interpolation and search for valleys (18 atoms, 10 bands, 143 irreducible k-points): 3 s on 4 vCPUs (AMD EPYC).", "Together these used 50 vCPU-minutes."]}}